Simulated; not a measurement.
{"formula": "SrAu2Se2", "space_group": "I4_1/amd", "property": "spin–orbit splittings at the band edges", "method": {"name": "r²SCAN with spin–orbit coupling", "program": "dft", "known_error": "In our tests on 11 semiconductors with no atom heavier than tellurium, r²SCAN's split-off energies were typically 5% under the measured ones (in Carrier and Wei, arXiv:cond-mat/0403409), while its gaps are usually too narrow, and its spin splittings have had only one test against measurement (Sakano et al., arXiv:1205.3005)."}, "notes": ["The bands, and so the gap, were made self-consistent with spin–orbit coupling, with no atom moved.", "The crystal has an inversion, which with time reversal keeps every level twofold, so no band's spins are split.", "Coordinates of k are in the reciprocal axes of the conventional cell.", "The remaining notes are on the crystal's structure and ground state.", "The gap in r²SCAN+rVV10 is typically 20 to 30% too narrow, by our tests.", "With spin–orbit coupling a gap in r²SCAN+rVV10 is usually too narrow, so it needn't be nearer the real one than the gap without."], "values": {"r²SCAN_gap_without_the_coupling_eV": 1.73, "r²SCAN_gap_with_the_coupling_eV": 1.52, "valence_top_at": "Γ", "conduction_bottom_at": "near k = (0.03, 0, 0.99)", "valence_spin_splitting_meV": 0, "valence_spin_splitting_coefficient_α_eV_Å": 0, "conduction_spin_splitting_meV": 0, "conduction_spin_splitting_coefficient_α_eV_Å": 0}, "structure": {"origin_choice": 2, "cell": {"a": 6.272, "c": 13.273}, "sites": [["Sr", "4a", 0, 0.75, 0.125], ["Au", "8d", 0, 0, 0.5], ["Se", "8e", 0, 0.25, 0.1098]], "relaxed_in": "r²SCAN+rVV10", "starting_structure": "a calculated one, made by putting other elements into a structure from the Materials Project or the Crystallography Open Database and relaxing it with the learned potential PET-OMat"}, "ground_state": {"method": "r²SCAN+rVV10", "program": "dft", "energy_above_hull_meV_per_atom": 64, "magnetic_order": "none"}, "notes_on_the_results": {"notes": ["Without the coupling, neither edge is a threefold level that lies clear of the other bands, so no split-off energy is given."]}, "run_times": {"this_property": ["r²SCAN single point, 2 runs (10 atoms): 7 s (32 k-points) and 11 s (147 k-points) on 4 vCPUs (AMD EPYC).", "r²SCAN single point with band energies, 2 runs (10 atoms, 32 k-points): 9 s (bands at 6 k-points) and 12 s (bands at 40 k-points) on 4 vCPUs (AMD EPYC).", "r²SCAN+SOC single point with band energies (10 atoms, 32 k-points, with a search for the band edges over many further k-points): 12 s on 16 vCPUs (AMD EPYC).", "Together these used 5.8 vCPU-minutes."]}}